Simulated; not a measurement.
{"formula": "NiPd3", "space_group": "I4/mmm", "property": "magnetocrystalline anisotropy and orbital moments", "method": {"name": "r²SCAN with spin–orbit coupling, in the projected form, by second variation, summed by tetrahedra", "program": "dft", "known_error": "On 20 ferromagnetic metals in our tests, given their measured structures and orders, it had the measured easy direction for 16 and the anisotropy constant within a factor of two for 10, but another order can reverse its sign. r²SCAN has no unique form for spins that can tilt. On 60 random magnets with small cells, in the DFT code but with smearing, older PAW data and coarser k-meshes, the spin–orbit part in its multicollinear form, which we trust less, differed from the projected form's by a median of 21%, and had the other sign for 6. In the projected form, second variation came within 10% of self-consistent runs for 56 of the 58 of those that had both."}, "notes": ["The anisotropy field is 2K/M, the magnetic hardness is √(K/μ₀M²), and the bound on the energy product is for a coercivity as large as that field.", "The anisotropy is for 0 K, and includes the dipolar energy. We haven't tested the orbital moments against measurements.", "An element's sites are numbered as they come in the structure.", "The remaining notes are on the crystal's structure and ground state.", "r²SCAN can give a metal moments that are too large, or that the real one lacks, and can choose the wrong order."], "values": {"anisotropy_constant_MJ_per_m3": 0.46, "anisotropy_energy_meV_per_magnetic_atom": 0.16, "easy_axis": "c", "direction_is_clear_of_the_k_point_error": true, "anisotropy_field_T": 2.8, "magnetic_hardness_parameter": 1.88, "bound_on_the_energy_product_kJ_per_m3": 32, "spin_magnetisation_T": 0.4, "orbital_moments_μB": {"spins along c": {"Ni": 0.092, "Pd1": 0.032, "Pd2": 0.038}, "spins along [110]": {"Ni": 0.089, "Pd1": 0.029, "Pd2": 0.039}}}, "structure": {"cell": {"a": 3.829, "c": 7.647}, "sites": [["Ni", "2a", 0, 0, 0], ["Pd", "2b", 0, 0, 0.5], ["Pd", "4d", 0, 0.5, 0.25]], "relaxed_in": "r²SCAN", "starting_structure": "a calculated one from the Alexandria database"}, "ground_state": {"method": "r²SCAN", "program": "dft", "energy_above_hull_meV_per_atom": 44, "magnetic_order": "ferromagnetic"}, "notes_on_the_results": {"notes": ["Spin–orbit coupling is added to the collinear state by second variation. In r²SCAN the spin moments within atomic spheres are Ni 1.12, Pd1 0.27, Pd2 0.34 μB. The magnetic atoms are taken to be those of Ni.", "The easy axis is c. Spins at right angles to it, along [110], cost 0.159 meV per magnetic atom more, so K = 0.46 MJ/m³, to within about 0.06 from the k-points and how they are summed.", "In meV per magnetic atom, the energy along [110] less that along c is made of +0.169 from spin–orbit coupling in second variation with smearing, −0.010 from removing the smearing and +0.000 from the dipolar fields between the atoms (without a sample's shape). Half the change in each element's spin–orbit energy is Ni +0.098, Pd +0.073. That splits what two elements cause together equally between them, and would add up to the first part if second order were exact.", "Orbital moments are means over a site's atoms, projected on orthogonalised (Löwdin) atomic orbitals, in second variation, and positive where parallel to the atom's spin.", "The dipolar part is summed over the spin density of the run without spin–orbit coupling. It leaves out each atom's field on itself, taking an atom to be all the points that lie nearest to it.", "In its projected form, r²SCAN sees the spin density only along the direction that is being tested, so a tilt of the spins away from that direction has no exchange field.", "By the DFT code's own check, the state without spin–orbit coupling may be unstable. No lower one was sought, and it could have another anisotropy.", "The finest k-mesh has 23,328 points. The directions' energies are summed on it by tetrahedra, which have no smearing but converge more slowly with the k-mesh. The density, the spin and orbital moments and the elements' shares have a Gaussian smearing of 0.1 eV. The PAW data and the cutoff, of 528 eV, are the defaults of the DFT code.", "The remaining notes are on the crystal's structure and ground state.", "The crystal lies 44 meV per atom above another structure of this formula, one built by analogy with a form of NiPdPt₂, in space group P4/mmm."]}, "run_times": {"this_property": ["r²SCAN single point (4 atoms, 864 k-points, spin-polarised): 15 s on 4 vCPUs (Intel Xeon).", "NumPy and SciPy, dipolar sum over the spin density: 2 s on 4 vCPUs (Intel Xeon).", "r²SCAN single point with force-theorem magnetic anisotropy, continued from the converged state, 2 runs (4 atoms, 864 k-points, spin-polarised): 1.8 min (6,912-point k-mesh for the non-self-consistent bands) and 4.1 min (23,328-point k-mesh for the non-self-consistent bands) on 4 vCPUs (Intel Xeon).", "Together these used 25 vCPU-minutes."]}}